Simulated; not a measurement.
{"formula": "HfPd7As2", "space_group": "I4/mmm", "property": "electric field gradients and quadrupole couplings", "method": {"name": "r²SCAN", "program": "dft", "known_error": "In our tests on 74 crystals, 83 quadrupole couplings of various elements lay typically 10% from the measured ones, and within 25% four times in five, though small ones can be far off."}, "notes": ["The gradients are for atoms at rest. Vzz is the tensor's principal value of largest size. A coupling is the size of eQVzz/h, for the isotope's tabulated quadrupole moment Q (Stone, IAEA, INDC(NDS)-0833, 2021). A site's number counts its element's sites in the structure's order.", "Spin–orbit coupling is left out, which can move the gradients at and beside Hf. In our tests it moved some heavy elements' by next to nothing, and Bi's in Bi₂Se₃ by over half."], "caution": "Some of these results are doubtful; see the notes after them.", "structure": {"cell": {"a": 4.057, "c": 19.941}, "sites": [["Hf", "2a", 0, 0, 0], ["Pd", "2b", 0, 0, 0.5], ["Pd", "4d", 0, 0.5, 0.25], ["Pd", "8g", 0, 0.5, 0.0979], ["As", "4e", 0, 0, 0.3258]], "relaxed_in": "r²SCAN", "starting_structure": "a calculated one from the Alexandria database"}, "values": {"sites": {"Hf": {"Vzz_1e21_V_per_m2": -1.85, "asymmetry": 0.0, "isotope": "177Hf", "quadrupole_coupling_size_MHz": 151, "highest_NQR_line_MHz": 32.3}, "Pd1": {"Vzz_1e21_V_per_m2": null}, "Pd2": {"Vzz_1e21_V_per_m2": null}, "Pd3": {"Vzz_1e21_V_per_m2": null}, "As": {"Vzz_1e21_V_per_m2": 3.22, "asymmetry": 0.0, "Vzz_axis": "along c", "isotope": "75As", "quadrupole_coupling_size_MHz": 24.2, "highest_NQR_line_MHz": 12.1}}}, "ground_state": {"method": "r²SCAN", "program": "dft", "energy_above_hull_meV_per_atom": 11, "magnetic_order": "none"}, "notes_on_the_results": {"notes": ["In 10²¹ V/m², Vzz comes out as −6.18 (asymmetry 0.00) at Pd1, +2.16 (asymmetry 0.00) at Pd2 and −2.82 (asymmetry 0.42) at Pd3. That isn't given as a value, since it's what is left of large parts that cancel, on which our codes have disagreed.", "By Löwdin's projections, As's p orbital along the axis of Vzz holds 1.16 electrons, and the two across it 1.22 each on average. These counts move charge from anions to cations, so they compare only between sites with like neighbours, and to about 0.03 electron. In our tests an imbalance of under 0.2 electron followed the gradient poorly.", "At Hf, a coarser mesh of k-points may change the gradient by up to a quarter, or by 0.04 × 10²¹ V/m² where it is small."]}, "run_times": {"this_property": ["r²SCAN single point with electric field gradients (10 atoms, 2,352 k-points): 16 s on 16 vCPUs (AMD EPYC).", "r²SCAN single point with electric field gradients (10 atoms, 1,152 k-points): 50 s on 4 vCPUs (AMD EPYC).", "r²SCAN single point (10 atoms, 576 k-points): 33 s on 4 vCPUs (AMD EPYC).", "Together these used 9.8 vCPU-minutes."]}}